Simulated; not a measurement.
{"formula": "Rb2Cu3PdF12", "space_group": "R-3m", "property": "band gap", "method": {"name": "HSE06, without phonons or spin–orbit coupling", "program": "dft", "known_error": "In our tests on 44 magnetic insulators of 3d metals, HSE06 missed the measured gap, mostly an edge of absorption, by 0.7 eV on average, and was usually too wide."}, "notes": ["Whether the gap is direct is judged in the zone of the magnetic cell, which is twice as large as the crystal's primitive cell and folds its bands.", "Excitations within a partly filled d shell can absorb light far below this gap.", "The remaining notes are on the crystal's structure and ground state.", "r²SCAN can choose the wrong magnetic order, or give one to a crystal that really has none."], "caution": "The crystal's structure or ground state is in some doubt; see the notes after the results.", "values": {"band_gap_eV": 3.15, "gap_type": "direct", "least_direct_gap_eV": 3.15, "sizes_of_the_largest_moments_within_atomic_spheres_μB": {"Cu": 0.82}}, "structure": {"cell": {"a": 7.005, "c": 19.575}, "sites": [["Rb", "6c", 0, 0, 0.391], ["Cu", "9d", 0.5, 0, 0.5], ["Pd", "3a", 0, 0, 0], ["F", "18h", 0.1321, 0.8679, 0.1879], ["F", "18h", 0.1323, 0.8677, 0.9449]], "relaxed_in": "r²SCAN", "starting_structure": "a calculated one from the Alexandria database"}, "ground_state": {"method": "r²SCAN", "program": "dft", "energy_above_hull_meV_per_atom": 9, "band_gap_eV": 1.26, "magnetic_order": "antiferromagnetic", "kind_of_order_is_decided_in_this_method": false}, "notes_on_the_results": {"notes": ["The remaining notes are on the crystal's structure and ground state.", "The magnetic order is undecided, since the lowest states are too close to rank with confidence.", "The gap depends on the order: in r²SCAN and on the same k-points, another state, with a net moment of 1.0 μB per formula unit, has a gap that is 0.17 eV narrower.", "In its magnetic order, a distortion shifts atoms by up to 0.04 Å, which is averaged out in the structure that is given."]}, "run_times": {"this_property": ["HSE06 single point with band energies (36 atoms, 18 k-points, bands at 7 k-points, spin-polarised): 3.1 min on 32 vCPUs (Intel Xeon)."]}}